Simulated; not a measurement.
{"formula": "AgTcF5", "space_group": "C2/c", "property": "magnetic ordering temperature, exchange couplings and magnons", "method": {"name": "r²SCAN fit to collinear orders' energies, with a classical Monte Carlo", "program": "The DFT code and UppASD 6.0.2", "known_error": "On insulators in our tests, it came within a quarter of the measured ordering temperature for 8 of 17, and was mostly too high."}, "notes": ["These values belong to the calculated collinear order, which may well not be the real one, and another order would have others.", "The couplings are from the energies of collinear orders, with the relaxed crystal held. 16 runs were made, in cells of up to 28 atoms. The k-meshes have 24 to 48 points.", "The Curie–Weiss temperature is much rougher than an ordering temperature, and can have the wrong sign where couplings compete.", "A coupling's neighbours are the number of such pairs that an atom of its first site has, on average.", "With the same couplings, quantum spins S would have mean-field and Curie–Weiss temperatures (S + 1)/S times as large as these classical ones.", "The remaining notes are on the crystal's structure and ground state.", "r²SCAN can choose the wrong magnetic order, or give one to a crystal that really has none."], "caution": "Some of these results are doubtful; see the notes after them.", "values": {"neel_temperature_K": null, "mean_field_temperature_K": 116, "curie_weiss_temperature_K": -114, "model_keeps_the_order": true, "magnon_bandwidth_meV": 20, "fastest_magnon_speed_km_per_s": 12, "mean_spins_with_what_they_induce_μB": {"Tc": 3.0}, "chief_couplings": [{"pair": "Tc–Tc", "distance_Å": 3.92, "neighbours": 2, "spins": "opposed", "J_meV": -14.9}, {"pair": "Tc–Tc", "distance_Å": 5.59, "neighbours": 2, "spins": "parallel", "J_meV": 0.03}, {"pair": "Tc–Tc", "distance_Å": 5.59, "neighbours": 2, "spins": "parallel", "J_meV": 0.02}, {"pair": "Tc–Tc", "distance_Å": 5.78, "neighbours": 4, "spins": "opposed", "J_meV": 0.02}, {"pair": "Tc–Tc", "distance_Å": 6.75, "neighbours": 2, "spins": "parallel", "J_meV": -0.03}, {"pair": "Tc–Tc", "distance_Å": 7.81, "neighbours": 4, "spins": "opposed", "J_meV": -0.01}, {"pair": "Tc–Tc", "distance_Å": 7.84, "neighbours": 2, "spins": "parallel", "J_meV": 0.1}]}, "structure": {"cell": {"a": 8.914, "b": 6.752, "c": 7.844, "beta": 112.26}, "sites": [["Ag", "4e", 0, 0.4822, 0.25], ["Tc", "4a", 0, 0, 0], ["F", "4e", 0, 0.0504, 0.25], ["F", "8f", 0.0572, 0.275, 0.9973], ["F", "8f", 0.2233, 0.0756, 0.6105]], "relaxed_in": "r²SCAN", "starting_structure": "a calculated one from the Alexandria database"}, "ground_state": {"method": "r²SCAN", "program": "dft", "energy_above_hull_meV_per_atom": 11, "magnetic_order": "antiferromagnetic"}, "notes_on_the_results": {"notes": ["They are fitted to E = −Σ J e·e over pairs of unit vectors, so a positive J favours parallel spins. There are 7 couplings, out to 7.8 Å, which take in those of longer bonds. The fit has no separate term for one bond within that reach, at 7.74 Å, so its coupling is either missing or taken in by others. The fit misses the energies by 0.01 meV per spin, where those energies span 30 meV per spin.", "All of one atom's couplings add up to: Tc +29.9 meV. In such a sum each counts as positive where it favours this order. In the model, parallel spins lie 30 meV per spin above this order, with the structure held.", "This order isn't quite stable in the model, but cooling it in UppASD finds nothing that is lower by a thousandth of its energy.", "In a classical Monte Carlo (UppASD) it orders at 3.3 K, against 116 K in mean field. Its couplings of over a twentieth of the strongest join the spins only into chains. The Monte Carlo's figure then rests on what little holds the order together, and on the shape of the sample that was simulated, so it isn't given as a value. Whether and where the real crystal orders would also depend on quantum fluctuations and on the anisotropy, which is left out.", "The magnons are from linear spin-wave theory without anisotropy. The long waves' speed in the slowest direction couldn't be settled.", "The remaining notes are on the crystal's structure and ground state.", "Another structure of this formula, one built by analogy with a form of AgCoF₅, in space group C2/c too but with its atoms arranged differently, lies 6 meV per atom below the crystal.", "Without a U, the gap in r²SCAN of a compound with moments on an open d shell can be several times too narrow."]}, "run_times": {"this_property": ["r²SCAN single point, 2 runs (14 atoms, 48 k-points, spin-polarised): 28 to 37 s each on 4 vCPUs (Intel Xeon).", "r²SCAN single point, 14 runs (28 atoms, spin-polarised): from 9 s (30 k-points) to 34 s (24 k-points) on 16 vCPUs, summing to 4.7 min.", "UppASD, classical Heisenberg Monte Carlo temperature scan with the model's ground state and spin waves (2 spins and 18 couplings per cell, supercells of some thousands of spins): 21 s on 16 vCPUs (Intel Xeon).", "Together these used 85 vCPU-minutes."]}}